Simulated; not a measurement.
{"formula": "Rh3ZnIn3", "space_group": "R-3m", "property": "plasma frequency and Fermi velocity", "method": {"name": "r²SCAN", "program": "The DFT code and BoltzTraP2 26.3.1", "known_error": "In our tests on 28 metals, its plasma frequencies missed the measured ones by 13% in the median and were mostly too high, most of all in the magnets Fe and FeSn, at 1.7 and 2.6 times the measured."}, "notes": ["BoltzTraP2 interpolated the bands from 189 irreducible k-points. The sums over the Fermi surface are at 300 K, without spin–orbit coupling. The plasma frequency is Drude's, unscreened. All electrons are taken to have one mean free path λ, which isn't calculated. Correlations that make electrons heavier are left out.", "These are the figures of the magnetic order that is given, and can change much with that order."], "caution": "The crystal's structure or ground state is in some doubt; see the notes after the results.", "structure": {"cell": {"a": 8.815, "c": 5.479}, "sites": [["Rh", "9d", 0.5, 0, 0.5], ["Zn", "3a", 0, 0, 0], ["In", "9e", 0.5, 0, 0]], "relaxed_in": "r²SCAN", "starting_structure": "a calculated one from the Alexandria database"}, "values": {"plasma_frequency_eV": 3.93, "rms_fermi_velocity_1e5_m_per_s": 5.33, "resistivity_times_mean_free_path_1e-16_ohm_m2": 18.5, "lowest_plasma_frequency_eV": 3.81, "highest_plasma_frequency_eV": 3.98, "resistivity_times_mean_free_path_along_best_axis_1e-16_ohm_m2": 18.3, "resistivity_times_mean_free_path_along_worst_axis_1e-16_ohm_m2": 18.6, "spin_polarisation_of_current_percent": 13}, "ground_state": {"method": "r²SCAN", "program": "dft", "energy_above_hull_meV_per_atom": 38, "magnetic_order": "ferromagnetic"}, "notes_on_the_results": {"notes": ["The plasma frequency is 3.98 eV in the ab plane and 3.81 along c, with a root mean square of 3.93.", "The resistivity times λ is 18.6 × 10⁻¹⁶ Ω m² in the ab plane and 18.3 along c, with a harmonic mean of 18.5.", "The mean plasma frequency is 2.95 eV for the majority spin and 2.59 eV for the minority spin, which add in squares. In these sums the two spins have 0.21 and 0.15 states per eV and atom, with root-mean-square velocities of 5.22 and 5.47 × 10⁵ m/s. With one relaxation time, the current's spin polarisation is 13%, in favour of the majority spin.", "The remaining notes are on the crystal's structure and ground state.", "DFT often gives a metal weak moments that the real one lacks, so this one's may not be real."]}, "run_times": {"this_property": ["r²SCAN single point with band energies, 3 runs (7 atoms, 9×9×9 k-mesh, spin-polarised): from 16 s (bands at 85 k-points) to 24 s (bands at 320 k-points) on 16 vCPUs (AMD EPYC), summing to 57 s.", "BoltzTraP2, band interpolation and Boltzmann transport, 2 runs (7 atoms, 8 bands): 7 s (189 irreducible k-points) and 8 s (85 irreducible k-points) on 4 vCPUs (AMD EPYC).", "Together these used 16 vCPU-minutes."]}}